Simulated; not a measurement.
{"material": "amorphous SiO₂/largely crystalline HfO₂ with an oxide layer of Ga", "family": "dipole layers between amorphous silica and largely crystalline hafnia", "design": {"dopant": "Ga", "codopant": null, "share": 50}, "added_cations_1e14_per_cm2": {"Ga": 7.26}, "method": "Learned potentials made this structure. NEP89 quenched the two films, and PET-MAD relaxed them, and then, with every mass set to 25 u, melted the middle of the stack at 5000 K, held it at 3200 K for 4.5 ps, cooled it to 1400 K in 9 ps and then to 100 K, and relaxed it. r²SCAN at 500 eV (PAW, Γ point, dipole correction) then relaxed it for up to 12 steps, towards 0.12 eV/Å. Atoms tagged 0 stayed where the potentials put them, and those tagged 2 moved as one body. The undoped stacks' and crystalline oxides' values were calculated beforehand in the DFT code, with the same PAW files. A threshold shift is the vacuum step of a blank, which is the same stack with a layer of HfO₂, less this stack's.", "check_against_measurements": "This method missed its check: for six elements, differences between mean shifts were 0.32 V off, where 0.25 was allowed and predicting no change gives 0.44. That supports a large change's direction, and not its size. The other quantities are unchecked. No measured shift was compared for Ga.", "limits": "There is no silicon channel, gate metal or fixed charge, and the layer was put at the interface by hand. The potentials have no explicit long-range electrostatics. PET-MAD's energies favour large dipoles more than r²SCAN's do, so it probably exaggerates differences between layers. The slab's free faces can set its gap. The melt's height is fixed by an assumed volume for each oxide, which the added thickness mostly repeats.", "note": "This is one small glass. Its step scatters from glass to glass by 0.6 to 1.2 V, depending on the layer, so only the mean of many is a prediction. A state's shares are as the DFT code divides it among the atoms, and another division would give other shares.", "zero_of_the_shifts": "The blank only adds HfO₂ to HfO₂, which should shift nothing, yet its vacuum step lies 0.26 ± 0.05 V from that of the stack with no layer, for an unknown cause. So the zero of these shifts is unsure by about that much, and those from the blank were mostly more negative than the measured ones.", "threshold_shift_of_all_cells_V": {"mean": 0.137, "standard_error": 0.067, "cells": 128, "mean_from_the_stack_with_no_layer": 0.402}, "r2SCAN": {"vacuum_step_hafnia_less_silica_eV": -1.748, "slab_gap_eV": 4.045, "highest_filled_state_shares": {"Si": 0.02, "O": 0.95, "Hf": 0.01, "Ga": 0.02}, "lowest_empty_state_shares": {"Si": 0.03, "O": 0.56, "Hf": 0.1, "Ga": 0.31}, "threshold_shift_V": -0.344, "largest_force_left_eV_per_angstrom": 0.046, "dopants": {"Ga": {"effective_coordination_number": 3.86, "oxygen_bond_angstrom": 1.863, "share_of_its_oxygens_on_Si": 0.41, "share_of_its_oxygens_on_Hf": 0.55}}, "Si_O_Si_bridges": 43, "oxygens_on_one_Si": 10, "O_O_bonds": 0}, "structure_from_the_learned_potentials": {"cell_angstrom": [10.5, 10.5, 29.0], "elements": "Si O Si Si Si O O O O Si O O Si O O O O O Si O O Si O O Si Si O Si O Si O O O O Si O O Si O Si O O O Si Si O Si Si Si O Si O O O Si O O O O O O O O Si O O O O O Si O O O Hf Hf Hf Hf Hf Hf O Hf O Hf O O O O O Hf Hf O O O O Hf O O O Hf O O O O O Hf O O O O Hf Hf Hf Hf O O O O O O O O Hf O Hf O O O Hf O O O O Hf O O O O Hf O Hf O O Hf O O Ga Ga O O Ga O Ga Ga Ga O O O O O O O Ga O Ga", "tags": "11110110001110111110001100100110001001000111100100111100011001000011011112122121111121212221122221111212121121221211221111211221112211222222122211111111111111111111", "positions_angstrom": [[10.073, 6.804, 11.861], [7.641, 0.078, 11.943], [6.418, 9.629, 11.433], [2.704, 7.942, 9.583], [8.864, 7.868, 6.624], [10.223, 0.9, 12.262], [0.473, 5.821, 10.906], [5.533, 2.681, 6.962], [7.373, 4.471, 6.322], [2.384, 2.802, 9.177], [0.503, 7.669, 12.887], [9.205, 4.032, 10.554], [4.64, 4.677, 12.133], [10.433, 10.126, 8.852], [3.305, 9.436, 9.475], [8.848, 1.319, 10.072], [9.223, 7.719, 10.823], [3.202, 1.611, 9.96], [7.998, 7.56, 9.721], [9.747, 3.645, 5.673], [7.304, 3.575, 8.766], [9.928, 2.061, 6.053], [4.994, 5.956, 13.053], [9.22, 5.957, 13.039], [4.35, 5.27, 9.082], [6.373, 3.944, 7.472], [2.345, 7.813, 11.15], [0.784, 9.171, 7.84], [3.167, 4.187, 8.962], [2.015, 3.613, 13.136], [0.5, 3.812, 12.477], [6.188, 0.344, 5.943], [8.029, 0.079, 7.788], [1.421, 7.861, 8.526], [0.268, 4.215, 10.921], [2.064, 2.247, 7.714], [4.922, 0.519, 8.296], [0.976, 0.695, 13.257], [10.311, 8.581, 6.703], [8.949, 4.845, 6.454], [3.718, 6.763, 9.161], [4.004, 3.307, 18.57], [5.912, 8.804, 12.687], [8.418, 4.619, 9.281], [4.146, 0.298, 9.683], [1.906, 10.106, 7.157], [2.13, 1.106, 6.581], [8.732, 1.255, 11.714], [5.07, 1.144, 6.795], [5.334, 5.141, 7.813], [2.004, 8.354, 12.643], [10.014, 4.397, 14.857], [5.237, 0.092, 10.848], [7.67, 5.968, 9.776], [7.746, 10.481, 6.182], [3.649, 1.097, 5.997], [9.071, 6.394, 5.949], [5.036, 4.944, 10.55], [5.888, 1.31, 15.496], [9.815, 1.931, 7.682], [0.899, 1.515, 5.582], [3.081, 7.946, 13.731], [9.45, 4.824, 8.011], [9.256, 0.728, 8.621], [8.181, 7.773, 8.109], [7.981, 8.925, 5.743], [3.035, 4.209, 12.028], [8.276, 2.564, 12.581], [8.751, 1.072, 5.465], [9.623, 0.278, 15.729], [6.884, 8.608, 10.222], [1.057, 3.205, 9.978], [9.862, 9.779, 17.037], [7.022, 9.069, 23.105], [5.475, 7.849, 17.226], [8.772, 6.485, 22.006], [5.27, 1.233, 22.004], [3.37, 5.056, 19.404], [5.27, 6.482, 22.008], [0.883, 7.191, 15.762], [7.154, 5.258, 19.406], [5.506, 8.629, 15.291], [8.734, 2.496, 18.337], [1.812, 6.355, 19.766], [1.769, 10.364, 23.475], [8.704, 1.049, 19.874], [0.025, 5.076, 21.527], [1.637, 3.821, 19.562], [0.021, 9.072, 23.106], [1.77, 6.483, 22.011], [0.017, 10.326, 21.522], [1.971, 1.997, 13.395], [1.954, 0.819, 19.926], [3.519, 10.321, 21.52], [0.021, 3.82, 23.108], [7.022, 2.346, 21.716], [1.768, 2.67, 23.532], [5.398, 8.916, 19.257], [8.767, 7.987, 17.591], [1.537, 9.078, 18.854], [1.851, 2.946, 16.581], [8.772, 7.921, 23.533], [0.156, 1.565, 18.369], [5.27, 10.362, 23.477], [6.949, 10.264, 19.352], [0.022, 7.602, 21.716], [8.704, 3.834, 19.783], [5.205, 5.87, 19.785], [8.769, 10.362, 23.481], [3.596, 9.902, 19.278], [8.772, 1.234, 22.006], [3.521, 9.069, 23.104], [10.486, 10.284, 19.343], [1.77, 7.923, 23.535], [7.02, 1.369, 18.007], [7.017, 9.327, 17.243], [7.023, 10.319, 21.52], [3.52, 7.596, 21.719], [5.232, 0.902, 19.839], [8.784, 6.301, 19.971], [10.356, 6.85, 18.143], [5.224, 2.089, 17.451], [0.02, 2.354, 21.713], [2.108, 2.227, 18.487], [3.564, 8.336, 17.665], [7.022, 7.596, 21.717], [8.768, 5.112, 23.478], [1.735, 7.376, 17.532], [8.779, 9.072, 19.327], [0.434, 0.375, 14.77], [5.271, 2.67, 23.53], [3.517, 5.069, 21.524], [10.432, 5.162, 19.391], [4.679, 3.42, 15.942], [7.018, 5.07, 21.522], [3.52, 2.347, 21.717], [5.269, 5.111, 23.48], [3.519, 3.818, 23.108], [8.772, 2.67, 23.534], [1.768, 1.235, 22.002], [2.253, 4.504, 14.452], [5.271, 7.921, 23.531], [7.021, 3.818, 23.106], [1.77, 5.113, 23.487], [3.641, 0.815, 17.766], [8.749, 4.053, 13.496], [0.103, 3.269, 16.141], [7.141, 6.876, 18.137], [7.071, 4.04, 17.693], [3.085, 4.336, 16.037], [10.003, 4.097, 17.68], [4.877, 7.692, 13.661], [6.649, 10.094, 15.432], [10.05, 6.296, 14.899], [2.812, 5.588, 17.408], [9.346, 1.861, 16.205], [5.461, 6.118, 16.275], [1.826, 9.965, 12.67], [5.307, 3.34, 12.805], [7.294, 4.096, 14.738], [8.493, 6.619, 15.914], [5.818, 2.951, 14.47], [8.367, 10.214, 14.897], [7.085, 5.295, 16.167]]}, "structure_after_r2SCAN": {"cell_angstrom": [10.5, 10.5, 29.0], "elements": "Si O Si Si Si O O O O Si O O Si O O O O O Si O O Si O O Si Si O Si O Si O O O O Si O O Si O Si O O O Si Si O Si Si Si O Si O O O Si O O O O O O O O Si O O O O O Si O O O Hf Hf Hf Hf Hf Hf O Hf O Hf O O O O O Hf Hf O O O O Hf O O O Hf O O O O O Hf O O O O Hf Hf Hf Hf O O O O O O O O Hf O Hf O O O Hf O O O O Hf O O O O Hf O Hf O O Hf O O Ga Ga O O Ga O Ga Ga Ga O O O O O O O Ga O Ga", "tags": "11110110001110111110001100100110001001000111100100111100011001000011011112122121111121212221122221111212121121221211221111211221112211222222122211111111111111111111", "positions_angstrom": [[9.997, 6.748, 11.772], [7.614, -0.115, 11.881], [6.331, 9.527, 11.38], [2.699, 7.932, 9.564], [8.864, 7.868, 6.624], [10.17, 0.713, 12.214], [0.413, 5.784, 10.814], [5.533, 2.681, 6.962], [7.373, 4.471, 6.322], [2.384, 2.802, 9.177], [0.413, 7.62, 12.785], [9.147, 3.992, 10.544], [4.603, 4.478, 12.03], [10.433, 10.126, 8.852], [3.284, 9.432, 9.491], [8.803, 1.273, 10.057], [9.149, 7.707, 10.78], [3.185, 1.605, 9.965], [7.932, 7.531, 9.687], [9.747, 3.645, 5.673], [7.304, 3.575, 8.766], [9.928, 2.061, 6.053], [4.934, 5.718, 13.005], [9.143, 5.826, 12.894], [4.35, 5.27, 9.082], [6.373, 3.944, 7.472], [2.329, 7.711, 11.106], [0.784, 9.171, 7.84], [3.167, 4.187, 8.962], [1.948, 3.465, 13.006], [0.456, 3.707, 12.361], [6.188, 0.344, 5.943], [8.029, 0.079, 7.788], [1.421, 7.861, 8.526], [0.221, 4.176, 10.84], [2.064, 2.247, 7.714], [4.922, 0.519, 8.296], [0.939, 0.517, 13.184], [10.311, 8.581, 6.703], [8.949, 4.845, 6.454], [3.718, 6.763, 9.161], [3.842, 2.942, 18.239], [5.782, 8.687, 12.613], [8.405, 4.614, 9.264], [4.128, 0.297, 9.675], [1.906, 10.106, 7.157], [2.13, 1.106, 6.581], [8.684, 1.078, 11.668], [5.07, 1.144, 6.795], [5.334, 5.141, 7.813], [1.939, 8.226, 12.584], [9.878, 4.153, 14.664], [5.208, 0.077, 10.849], [7.626, 5.942, 9.753], [7.746, 10.481, 6.182], [3.649, 1.097, 5.997], [9.071, 6.394, 5.949], [5.053, 4.885, 10.507], [5.812, 0.941, 15.201], [9.815, 1.931, 7.682], [0.899, 1.515, 5.582], [2.977, 7.721, 13.668], [9.45, 4.824, 8.011], [9.256, 0.728, 8.621], [8.181, 7.773, 8.109], [7.981, 8.925, 5.743], [3.003, 4.013, 11.903], [8.186, 2.367, 12.506], [8.751, 1.072, 5.465], [9.516, -0.058, 15.523], [6.755, 8.516, 10.158], [1.004, 3.184, 9.887], [9.706, 9.464, 16.856], [6.832, 8.635, 22.803], [5.296, 7.486, 17.013], [8.582, 6.051, 21.704], [5.08, 0.8, 21.701], [3.194, 4.656, 19.117], [5.08, 6.049, 21.705], [0.672, 6.983, 15.567], [6.969, 4.862, 19.118], [5.402, 8.277, 15.119], [8.55, 2.121, 18.041], [1.631, 5.956, 19.493], [1.579, 9.93, 23.172], [8.533, 0.655, 19.564], [-0.165, 4.643, 21.224], [1.477, 3.424, 19.267], [-0.169, 8.638, 22.804], [1.58, 6.05, 21.708], [-0.172, 9.892, 21.219], [1.866, 1.86, 13.331], [1.777, 0.438, 19.615], [3.329, 9.887, 21.217], [-0.169, 3.386, 22.805], [6.832, 1.912, 21.413], [1.578, 2.236, 23.229], [5.227, 8.533, 18.987], [8.61, 7.607, 17.365], [1.356, 8.685, 18.627], [1.712, 2.647, 16.295], [8.582, 7.487, 23.231], [-0.009, 1.218, 18.073], [5.08, 9.928, 23.174], [6.784, 9.872, 19.055], [-0.168, 7.168, 21.413], [8.515, 3.431, 19.498], [5.021, 5.486, 19.499], [8.579, 9.929, 23.178], [3.416, 9.53, 18.988], [8.582, 0.8, 21.703], [3.331, 8.636, 22.802], [10.304, 9.923, 19.031], [1.581, 7.49, 23.232], [6.839, 0.997, 17.728], [6.883, 8.959, 17.011], [6.833, 9.886, 21.218], [3.33, 7.162, 21.416], [5.041, 0.507, 19.542], [8.599, 5.896, 19.672], [10.187, 6.445, 17.881], [5.052, 1.693, 17.143], [-0.17, 1.92, 21.41], [1.945, 1.85, 18.166], [3.389, 8.009, 17.404], [6.832, 7.162, 21.414], [8.578, 4.678, 23.175], [1.57, 7.038, 17.318], [8.606, 8.679, 19.089], [0.395, 0.079, 14.667], [5.081, 2.236, 23.228], [3.327, 4.635, 21.222], [10.261, 4.761, 19.104], [4.533, 3.009, 15.636], [6.828, 4.636, 21.22], [3.33, 1.913, 21.414], [5.079, 4.677, 23.178], [3.33, 3.384, 22.805], [8.582, 2.237, 23.231], [1.578, 0.802, 21.7], [2.165, 4.391, 14.292], [5.081, 7.487, 23.228], [6.831, 3.384, 22.803], [1.581, 4.679, 23.184], [3.464, 0.44, 17.46], [8.613, 3.9, 13.318], [-0.041, 2.943, 15.872], [6.971, 6.5, 17.878], [6.889, 3.665, 17.411], [3.024, 4.046, 15.82], [9.825, 3.728, 17.408], [4.764, 7.462, 13.508], [6.57, 9.722, 15.172], [9.885, 6.041, 14.731], [2.64, 5.26, 17.175], [9.181, 1.535, 15.919], [5.218, 5.726, 16.11], [1.86, 9.846, 12.592], [5.276, 3.101, 12.576], [7.145, 3.842, 14.515], [8.283, 6.31, 15.679], [5.761, 2.593, 14.216], [8.305, 9.81, 14.677], [6.879, 4.985, 15.946]]}, "run_times": ["melt and quench of 2 cells with the learned potential PET-MAD, 64 runs (164 atoms): 2,658 to 6,344 s each on 4 vCPUs (AMD EPYC, Intel Xeon).", "r²SCAN relaxation, 128 runs (164 atoms): 89 to 1,094 s each on 16 vCPUs (AMD EPYC, Intel Xeon).", "HSE06 single point, 4 runs (164 atoms): 358 to 728 s each on 16 vCPUs (AMD EPYC, Intel Xeon)."]}